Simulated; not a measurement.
{"formula": "Ca5Rh19P12", "space_group": "P-62m", "property": "electric field gradients and quadrupole couplings", "method": {"name": "r²SCAN", "program": "dft", "known_error": "In our tests on 74 crystals, 83 quadrupole couplings of various elements lay typically 10% from the measured ones, and within 25% four times in five, though small ones can be far off."}, "notes": ["The gradients are for atoms at rest. Vzz is the tensor's principal value of largest size. A coupling is the size of eQVzz/h, for the isotope's tabulated quadrupole moment Q (Stone, IAEA, INDC(NDS)-0833, 2021). A site's number counts its element's sites in the structure's order."], "values": {"sites": {"Ca1": {"Vzz_1e21_V_per_m2": 0.19, "asymmetry": 0.0, "Vzz_axis": "along c", "isotope": "43Ca", "quadrupole_coupling_size_MHz": 0.191, "highest_NQR_line_MHz": 0.041}, "Ca2": {"Vzz_1e21_V_per_m2": -0.7, "asymmetry": 0.64, "Vzz_axis": "at right angles to c (towards a neighbouring Rh)", "isotope": "43Ca", "quadrupole_coupling_size_MHz": 0.692, "highest_NQR_line_MHz": 0.142}, "Rh1": {"Vzz_1e21_V_per_m2": 18.9, "asymmetry": 0.0}, "Rh2": {"Vzz_1e21_V_per_m2": 2.33, "asymmetry": 0.46}, "Rh3": {"Vzz_1e21_V_per_m2": 2.53, "asymmetry": 0.04}, "Rh4": {"Vzz_1e21_V_per_m2": -2.27, "asymmetry": 0.46}, "Rh5": {"Vzz_1e21_V_per_m2": -3.2, "asymmetry": 0.15}, "P1": {"Vzz_1e21_V_per_m2": -2.59, "asymmetry": 0.6}, "P2": {"Vzz_1e21_V_per_m2": -3.59, "asymmetry": 0.13}, "P3": {"Vzz_1e21_V_per_m2": 2.67, "asymmetry": 0.76}}}, "structure": {"cell": {"a": 12.598, "c": 3.9}, "sites": [["Ca", "2c", "1/3", "2/3", 0], ["Ca", "3g", 0.1836, 0, 0.5], ["Rh", "1a", 0, 0, 0], ["Rh", "3f", 0.5459, 0, 0], ["Rh", "3g", 0.7159, 0, 0.5], ["Rh", "6j", 0.1808, 0.8039, 0], ["Rh", "6k", 0.1295, 0.4887, 0.5], ["P", "3f", 0.3658, 0, 0], ["P", "3f", 0.8188, 0, 0], ["P", "6k", 0.1681, 0.6861, 0.5]], "relaxed_in": "r²SCAN", "starting_structure": "a measured one from the Crystallography Open Database"}, "ground_state": {"method": "r²SCAN", "program": "dft", "energy_above_hull_meV_per_atom": 0, "magnetic_order": "none"}, "notes_on_the_results": {"notes": ["At Rh1, Rh2, Rh3, Rh4, Rh5, P1, P2 and P3, a coarser mesh of k-points may change the gradient by up to a quarter, or by 0.04 × 10²¹ V/m² where it is small."]}, "run_times": {"this_property": ["r²SCAN single point with electric field gradients, 2 runs (36 atoms): 48 s (176 k-points) and 65 s (208 k-points) on 16 vCPUs (AMD EPYC)."]}}